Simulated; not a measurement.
{"material": "monolayer WS₂ on Au(111)", "family": "contacts to monolayer semiconductors", "design": {"channel": "WS2", "contact": "Au", "face": null}, "system": "monolayer WS₂ on Au(111)", "channel": "WS₂", "contact": "Au", "contact_structure": "fcc", "contact_face": "(111)", "method": "One unstrained sheet on a slab of the contact, relaxed in r²SCAN+rVV10 by our DFT code, with 0.1 eV of Gaussian smearing, from a structure that the learned potential PET-MAD had chosen and relaxed. The free sheet's HSE06 band edges, with spin–orbit shifts from r²SCAN in VASP, are placed by the electrostatic potential at the sheet's innermost atoms. The values are the cells' weighted mean.", "check_against_measurements": {"summary": "Against published spectra of 18 monolayers on clean conductors (such as those of Bruix et al.), hole barriers were 0.20 eV off (root mean square, and 0.64 at worst), and the change from one channel to another 0.13 eV off, while three monolayer transistors' electron barriers (Xing et al. and Liu et al.) were 0.16 to 0.63 eV under the calculated ones. The change from one contact to another is much less sure: in those spectra it was 0.23 eV off, no better than predicting no change (0.20), and in devices, mostly of thicker flakes that were calculated as one sheet, it was 0.34 eV off against 0.42, a gain that rests on one laboratory's series, with only 5 of 14 large calculated changes measured at half their size or more. One more measured contact gave no result, as its relaxation didn't settle. A later comparison, with one spectrum each of MoSSe, WSSe, PtTe₂, phosphorene, arsenene and PbI₂ (such as that of Sakano et al.), was worse: their hole barriers were 0.38 eV off (0.73 for phosphorene), and a change of channel 0.41 eV, against 0.73 for predicting none. Beyond those, only the dichalcogenides of Mo and W, PtSe₂, InSe and GaSe were compared. The other properties, the metallic compounds and most of the other contacts weren't.", "properties": {"electron barrier": {"bar": "missed, with an error of 0.23 eV in a change of contact in spectra, against 0.20 for predicting no change, though it met the bar in devices and, over all the spectra, for a change of channel", "least_change_taken_as_resolved": "0.45 eV"}, "hole barrier": {"bar": "missed, with an error of 0.23 eV in a change of contact in spectra, against 0.20 for predicting no change, though it met the bar in devices and, over all the spectra, for a change of channel", "least_change_taken_as_resolved": "0.45 eV"}}, "failed": {"a barrier's change between two contacts, against spectra": "an error in a change of 0.23 eV, against a bar of 0.40 and 0.20 for predicting no change, though it beat that against devices"}}, "limits": "This is an ideal, clean and static contact to an undoped sheet, unlike a metal that is evaporated straight onto one. The free sheet's edges are moved rigidly, which leaves out the contact's screening of the gap and the mixing of their states. Barriers read from transistors can be far lower. Only pure Fe, Co and Ni have spin, and no charge density wave is looked for, though a contact's free top layer can relax into one. The sheet can shift one thin slab's work function by up to about 0.3 eV.", "definitions": "The electron barrier is the sheet's conduction edge less the Fermi level, and the hole barrier the Fermi level less its valence edge. The spacing is between the two facing planes of atoms. The work of separation parts the two without letting either relax.", "free_sheet": {"structure": "2H", "lattice_A": [3.17, 3.17], "ionisation_energy_eV": 5.89, "electron_affinity_eV": 3.823}, "values": {"electron_barrier_eV": 0.798, "hole_barrier_eV": 1.268, "work_function_of_slab_underside_eV": 5.28, "vacuum_level_change_on_adding_sheet_eV": -0.636, "rigid_work_of_separation_J_per_m2": 0.584, "spacing_between_outer_planes_A": 2.914}, "cells": [{"contact_thickness": "4 planes", "contact_strains": [0.0033, 0.0033], "area_A2": 139.2, "weight": 0.5, "values": {"electron_barrier_eV": 0.812, "hole_barrier_eV": 1.254, "work_function_of_slab_underside_eV": 5.313, "vacuum_level_change_on_adding_sheet_eV": -0.659, "rigid_work_of_separation_J_per_m2": 0.56, "spacing_between_outer_planes_A": 2.938}, "largest_force_eV_per_A": 0.011, "structure_from_learned_potential": {"cell_A": [[12.678, 0.0, 0.0], [-6.339, 10.98, 0.0], [0.0, 0.0, 27.33]], "symbols": ["W", "S", "S", "W", "S", "S", "W", "S", "S", "W", "S", "S", "W", "S", "S", "W", "S", "S", "W", "S", "S", "W", "S", "S", "W", "S", "S", "W", "S", "S", "W", "S", "S", "W", "S", "S", "W", "S", "S", "W", "S", "S", "W", "S", "S", "W", "S", "S", "Au", "Au", "Au", "Au", "Au", "Au", "Au", "Au", "Au", "Au", "Au", "Au", "Au", "Au", "Au", "Au", "Au", "Au", "Au", "Au", "Au", "Au", "Au", "Au", "Au", "Au", "Au", "Au", "Au", "Au", "Au", "Au", "Au", "Au", "Au", "Au", "Au", "Au", "Au", "Au", "Au", "Au", "Au", "Au", "Au", "Au", "Au", "Au", "Au", "Au", "Au", "Au", "Au", "Au", "Au", "Au", "Au", "Au", "Au", "Au", "Au", "Au", "Au", "Au", "Au", "Au", "Au", "Au", "Au", "Au", "Au", "Au", "Au", "Au", "Au", "Au"], "positions_A": [[3.07, 8.011, 18.762], [3.068, 9.844, 20.327], [3.078, 9.839, 17.192], [1.485, 10.76, 18.762], [1.485, 12.588, 20.328], [1.48, 12.595, 17.19], [-0.101, 13.504, 18.766], [-0.1, 15.335, 20.33], [-0.1, 15.338, 17.196], [-1.687, 16.247, 18.766], [-1.685, 18.079, 20.328], [-1.687, 18.069, 17.19], [6.236, 8.013, 18.762], [6.239, 9.843, 20.327], [6.24, 9.851, 17.193], [4.654, 10.758, 18.764], [4.654, 12.589, 20.327], [4.648, 12.583, 17.193], [3.067, 13.503, 18.762], [3.069, 15.332, 20.33], [3.075, 15.33, 17.19], [1.486, 16.247, 18.765], [1.482, 18.079, 20.328], [1.488, 18.078, 17.196], [9.407, 8.014, 18.767], [9.407, 9.845, 20.33], [9.404, 9.84, 17.19], [7.824, 10.76, 18.763], [7.823, 12.589, 20.328], [7.833, 12.589, 17.19], [6.24, 13.5, 18.762], [6.239, 15.331, 20.328], [6.238, 15.333, 17.196], [4.653, 16.245, 18.767], [4.654, 18.078, 20.33], [4.655, 18.077, 17.2], [12.58, 8.013, 18.767], [12.58, 9.846, 20.328], [12.578, 9.84, 17.196], [10.992, 10.756, 18.766], [10.994, 12.588, 20.33], [10.999, 12.585, 17.196], [9.41, 13.502, 18.766], [9.407, 15.333, 20.33], [9.405, 15.33, 17.196], [7.822, 16.249, 18.766], [7.825, 18.079, 20.33], [7.825, 18.083, 17.19], [-3.655, 9.824, 14.287], [-3.338, 6.93, 14.245], [-1.0, 8.671, 14.246], [1.327, 10.392, 14.238], [-0.664, 5.776, 14.246], [1.664, 7.497, 14.286], [3.987, 9.255, 14.266], [-0.335, 2.901, 14.239], [2.026, 4.616, 14.257], [4.344, 6.379, 14.272], [6.686, 8.086, 14.239], [-0.001, -0.022, 14.266], [2.312, 1.724, 14.27], [4.672, 3.466, 14.253], [6.992, 5.182, 14.256], [4.999, 0.599, 14.258], [7.36, 2.292, 14.27], [9.668, 4.054, 14.288], [10.029, 1.163, 14.267], [1.668, 0.193, 11.853], [-4.337, 8.283, 11.853], [-2.002, 10.016, 11.853], [6.673, 0.77, 11.853], [-1.668, 7.127, 11.853], [0.667, 8.861, 11.853], [3.003, 10.594, 11.853], [-1.334, 4.238, 11.853], [1.001, 5.971, 11.853], [3.336, 7.705, 11.853], [5.672, 9.439, 11.853], [11.677, 1.348, 11.853], [1.334, 3.082, 11.853], [3.67, 4.816, 11.853], [6.006, 6.549, 11.853], [4.004, 1.926, 11.853], [6.339, 3.66, 11.853], [8.675, 5.394, 11.853], [9.008, 2.504, 11.853], [0.667, 1.541, 9.448], [-5.338, 9.631, 9.448], [3.336, 0.385, 9.448], [5.672, 2.119, 9.448], [-2.669, 8.476, 9.448], [-0.334, 10.209, 9.448], [8.341, 0.963, 9.448], [-2.336, 5.586, 9.448], [0.0, 7.32, 9.448], [2.336, 9.053, 9.448], [4.671, 10.787, 9.448], [10.676, 2.697, 9.448], [0.334, 4.43, 9.448], [2.669, 6.164, 9.448], [5.004, 7.898, 9.448], [3.003, 3.275, 9.448], [5.338, 5.008, 9.448], [7.674, 6.742, 9.448], [8.007, 3.852, 9.448], [-0.334, 2.889, 7.0], [0.0, 0.0, 7.0], [2.336, 1.734, 7.0], [4.671, 3.467, 7.0], [-3.67, 9.824, 7.0], [5.004, 0.578, 7.0], [7.34, 2.312, 7.0], [-3.336, 6.934, 7.0], [-1.001, 8.668, 7.0], [1.334, 10.402, 7.0], [10.009, 1.156, 7.0], [9.676, 4.045, 7.0], [-0.667, 5.779, 7.0], [1.668, 7.512, 7.0], [4.004, 9.246, 7.0], [2.002, 4.623, 7.0], [4.337, 6.357, 7.0], [6.673, 8.09, 7.0], [7.006, 5.201, 7.0]]}, "structure_after_dft": {"cell_A": [[12.678, 0.0, 0.0], [-6.339, 10.98, 0.0], [0.0, 0.0, 27.33]], "symbols": ["W", "S", "S", "W", "S", "S", "W", "S", "S", "W", "S", "S", "W", "S", "S", "W", "S", "S", "W", "S", "S", "W", "S", "S", "W", "S", "S", "W", "S", "S", "W", "S", "S", "W", "S", "S", "W", "S", "S", "W", "S", "S", "W", "S", "S", "W", "S", "S", "Au", "Au", "Au", "Au", "Au", "Au", "Au", "Au", "Au", "Au", "Au", "Au", "Au", "Au", "Au", "Au", "Au", "Au", "Au", "Au", "Au", "Au", "Au", "Au", "Au", "Au", "Au", "Au", "Au", "Au", "Au", "Au", "Au", "Au", "Au", "Au", "Au", "Au", "Au", "Au", "Au", "Au", "Au", "Au", "Au", "Au", "Au", "Au", "Au", "Au", "Au", "Au", "Au", "Au", "Au", "Au", "Au", "Au", "Au", "Au", "Au", "Au", "Au", "Au", "Au", "Au", "Au", "Au", "Au", "Au", "Au", "Au", "Au", "Au", "Au", "Au"], "positions_A": [[3.07, 8.011, 18.72], [3.068, 9.842, 20.285], [3.076, 9.839, 17.157], [1.485, 10.758, 18.72], [1.483, 12.587, 20.284], [1.48, 12.594, 17.155], [-0.101, 13.504, 18.722], [-0.099, 15.334, 20.286], [-0.101, 15.335, 17.157], [-1.687, 16.246, 18.722], [-1.685, 18.076, 20.284], [-1.689, 18.07, 17.155], [6.237, 8.012, 18.72], [6.24, 9.842, 20.285], [6.238, 9.85, 17.157], [4.654, 10.757, 18.723], [4.653, 12.588, 20.285], [4.647, 12.582, 17.156], [3.068, 13.502, 18.72], [3.069, 15.331, 20.285], [3.074, 15.328, 17.153], [1.486, 16.247, 18.72], [1.483, 18.077, 20.284], [1.486, 18.078, 17.157], [9.407, 8.013, 18.721], [9.407, 9.842, 20.285], [9.402, 9.841, 17.153], [7.824, 10.758, 18.72], [7.823, 12.588, 20.284], [7.83, 12.588, 17.155], [6.238, 13.501, 18.72], [6.239, 15.331, 20.284], [6.237, 15.333, 17.157], [4.654, 16.246, 18.722], [4.653, 18.077, 20.286], [4.654, 18.077, 17.158], [12.578, 8.013, 18.722], [12.578, 9.843, 20.284], [12.576, 9.84, 17.157], [10.992, 10.755, 18.72], [10.993, 12.585, 20.285], [10.996, 12.585, 17.157], [9.41, 13.502, 18.722], [9.406, 15.332, 20.285], [9.404, 15.331, 17.157], [7.822, 16.249, 18.72], [7.824, 18.078, 20.285], [7.824, 18.083, 17.153], [-3.658, 9.824, 14.252], [-3.338, 6.928, 14.205], [-1.005, 8.674, 14.206], [1.329, 10.393, 14.195], [-0.662, 5.78, 14.205], [1.662, 7.501, 14.249], [3.995, 9.252, 14.217], [-0.338, 2.9, 14.196], [2.018, 4.614, 14.213], [4.34, 6.376, 14.23], [6.684, 8.09, 14.196], [-0.002, -0.01, 14.216], [2.318, 1.725, 14.227], [4.671, 3.467, 14.203], [6.992, 5.193, 14.211], [5.004, 0.596, 14.214], [7.355, 2.3, 14.228], [9.669, 4.054, 14.251], [10.02, 1.159, 14.218], [1.668, 0.193, 11.837], [-4.337, 8.283, 11.837], [-2.002, 10.016, 11.837], [6.673, 0.77, 11.837], [-1.668, 7.127, 11.837], [0.667, 8.861, 11.837], [3.003, 10.594, 11.837], [-1.334, 4.238, 11.837], [1.001, 5.971, 11.837], [3.336, 7.705, 11.837], [5.672, 9.439, 11.837], [11.677, 1.348, 11.837], [1.334, 3.082, 11.837], [3.67, 4.816, 11.837], [6.006, 6.549, 11.837], [4.004, 1.926, 11.837], [6.339, 3.66, 11.837], [8.675, 5.394, 11.837], [9.008, 2.504, 11.837], [0.667, 1.541, 9.492], [-5.338, 9.631, 9.492], [3.336, 0.385, 9.492], [5.672, 2.119, 9.492], [-2.669, 8.476, 9.492], [-0.334, 10.209, 9.492], [8.341, 0.963, 9.492], [-2.336, 5.586, 9.492], [0.0, 7.32, 9.492], [2.336, 9.053, 9.492], [4.671, 10.787, 9.492], [10.676, 2.697, 9.492], [0.334, 4.43, 9.492], [2.669, 6.164, 9.492], [5.004, 7.898, 9.492], [3.003, 3.275, 9.492], [5.338, 5.008, 9.492], [7.674, 6.742, 9.492], [8.007, 3.852, 9.492], [-0.334, 2.889, 7.107], [0.0, 0.0, 7.107], [2.336, 1.734, 7.107], [4.671, 3.467, 7.107], [-3.67, 9.824, 7.107], [5.004, 0.578, 7.107], [7.34, 2.312, 7.107], [-3.336, 6.934, 7.107], [-1.001, 8.668, 7.107], [1.334, 10.402, 7.107], [10.009, 1.156, 7.107], [9.676, 4.045, 7.107], [-0.667, 5.779, 7.107], [1.668, 7.512, 7.107], [4.004, 9.246, 7.107], [2.002, 4.623, 7.107], [4.337, 6.357, 7.107], [6.673, 8.09, 7.107], [7.006, 5.201, 7.107]]}}, {"contact_thickness": "5 planes", "contact_strains": [0.0033, 0.0033], "area_A2": 139.2, "weight": 0.5, "values": {"electron_barrier_eV": 0.784, "hole_barrier_eV": 1.283, "work_function_of_slab_underside_eV": 5.246, "vacuum_level_change_on_adding_sheet_eV": -0.612, "rigid_work_of_separation_J_per_m2": 0.607, "spacing_between_outer_planes_A": 2.889}, "largest_force_eV_per_A": 0.011, "structure_from_learned_potential": {"cell_A": [[12.678, 0.0, 0.0], [-6.339, 10.98, 0.0], [0.0, 0.0, 29.744]], "symbols": ["W", "S", "S", "W", "S", "S", "W", "S", "S", "W", "S", "S", "W", "S", "S", "W", "S", "S", "W", "S", "S", "W", "S", "S", "W", "S", "S", "W", "S", "S", "W", "S", "S", "W", "S", "S", "W", "S", "S", "W", "S", "S", "W", "S", "S", "W", "S", "S", "Au", "Au", "Au", "Au", "Au", "Au", "Au", "Au", "Au", "Au", "Au", "Au", "Au", "Au", "Au", "Au", "Au", "Au", "Au", "Au", "Au", "Au", "Au", "Au", "Au", "Au", "Au", "Au", "Au", "Au", "Au", "Au", "Au", "Au", "Au", "Au", "Au", "Au", "Au", "Au", "Au", "Au", "Au", "Au", "Au", "Au", "Au", "Au", "Au", "Au", "Au", "Au", "Au", "Au", "Au", "Au", "Au", "Au", "Au", "Au", "Au", "Au", "Au", "Au", "Au", "Au", "Au", "Au", "Au", "Au", "Au", "Au", "Au", "Au", "Au", "Au", "Au", "Au", "Au", "Au", "Au", "Au", "Au", "Au", "Au", "Au", "Au", "Au", "Au", "Au", "Au", "Au", "Au", "Au", "Au"], "positions_A": [[3.071, 8.013, 21.176], [3.07, 9.845, 22.74], [3.078, 9.84, 19.606], [1.487, 10.761, 21.176], [1.486, 12.589, 22.742], [1.481, 12.596, 19.604], [-0.1, 13.506, 21.18], [-0.099, 15.336, 22.744], [-0.099, 15.339, 19.61], [-1.686, 16.248, 21.18], [-1.684, 18.08, 22.742], [-1.686, 18.07, 19.604], [6.237, 8.014, 21.176], [6.24, 9.844, 22.741], [6.241, 9.852, 19.607], [4.655, 10.759, 21.178], [4.655, 12.59, 22.741], [4.649, 12.584, 19.606], [3.068, 13.504, 21.176], [3.07, 15.333, 22.744], [3.076, 15.331, 19.604], [1.487, 16.249, 21.18], [1.483, 18.08, 22.742], [1.489, 18.08, 19.61], [9.408, 8.016, 21.181], [9.408, 9.846, 22.744], [9.405, 9.842, 19.604], [7.826, 10.761, 21.177], [7.824, 12.59, 22.742], [7.834, 12.59, 19.605], [6.241, 13.502, 21.176], [6.241, 15.332, 22.743], [6.24, 15.335, 19.61], [4.654, 16.247, 21.181], [4.655, 18.08, 22.744], [4.656, 18.078, 19.614], [12.581, 8.014, 21.181], [12.581, 9.847, 22.742], [12.579, 9.841, 19.61], [10.993, 10.758, 21.18], [10.995, 12.589, 22.744], [11.0, 12.586, 19.61], [9.411, 13.503, 21.18], [9.408, 15.334, 22.744], [9.406, 15.331, 19.61], [7.824, 16.25, 21.18], [7.826, 18.08, 22.744], [7.826, 18.084, 19.604], [-3.654, 9.824, 16.698], [-3.338, 6.929, 16.655], [-1.0, 8.671, 16.656], [1.327, 10.391, 16.648], [-0.663, 5.776, 16.656], [1.664, 7.496, 16.697], [3.987, 9.256, 16.677], [-0.334, 2.901, 16.65], [2.028, 4.616, 16.668], [4.345, 6.381, 16.683], [6.687, 8.085, 16.649], [-0.001, -0.024, 16.677], [2.311, 1.723, 16.681], [4.672, 3.466, 16.663], [6.991, 5.181, 16.667], [4.999, 0.6, 16.669], [7.362, 2.291, 16.682], [9.668, 4.054, 16.699], [10.031, 1.164, 16.678], [1.668, 0.193, 14.26], [-4.337, 8.283, 14.26], [-2.002, 10.016, 14.26], [6.673, 0.77, 14.26], [-1.668, 7.127, 14.26], [0.667, 8.861, 14.26], [3.003, 10.594, 14.26], [-1.334, 4.238, 14.26], [1.001, 5.971, 14.26], [3.336, 7.705, 14.26], [5.672, 9.439, 14.26], [11.677, 1.348, 14.26], [1.334, 3.082, 14.26], [3.67, 4.816, 14.26], [6.006, 6.549, 14.26], [4.004, 1.926, 14.26], [6.339, 3.66, 14.26], [8.675, 5.394, 14.26], [9.008, 2.504, 14.26], [0.667, 1.541, 11.861], [-5.338, 9.631, 11.861], [3.336, 0.385, 11.861], [5.672, 2.119, 11.861], [-2.669, 8.476, 11.861], [-0.334, 10.209, 11.861], [8.341, 0.963, 11.861], [-2.336, 5.586, 11.861], [0.0, 7.32, 11.861], [2.336, 9.053, 11.861], [4.671, 10.787, 11.861], [10.676, 2.697, 11.861], [0.334, 4.43, 11.861], [2.669, 6.164, 11.861], [5.004, 7.898, 11.861], [3.003, 3.275, 11.861], [5.338, 5.008, 11.861], [7.674, 6.742, 11.861], [8.007, 3.852, 11.861], [-0.334, 2.889, 9.453], [0.0, 0.0, 9.453], [2.336, 1.734, 9.453], [4.671, 3.467, 9.453], [-3.67, 9.824, 9.453], [5.004, 0.578, 9.453], [7.34, 2.312, 9.453], [-3.336, 6.934, 9.453], [-1.001, 8.668, 9.453], [1.334, 10.402, 9.453], [10.009, 1.156, 9.453], [9.676, 4.045, 9.453], [-0.667, 5.779, 9.453], [1.668, 7.512, 9.453], [4.004, 9.246, 9.453], [2.002, 4.623, 9.453], [4.337, 6.357, 9.453], [6.673, 8.09, 9.453], [7.006, 5.201, 9.453], [-1.334, 4.238, 7.0], [11.677, 1.348, 7.0], [1.334, 3.082, 7.0], [3.67, 4.816, 7.0], [1.668, 0.193, 7.0], [4.004, 1.926, 7.0], [6.339, 3.66, 7.0], [-4.337, 8.283, 7.0], [-2.002, 10.016, 7.0], [6.673, 0.77, 7.0], [9.008, 2.504, 7.0], [8.675, 5.394, 7.0], [-1.668, 7.127, 7.0], [0.667, 8.861, 7.0], [3.003, 10.594, 7.0], [1.001, 5.971, 7.0], [3.336, 7.705, 7.0], [5.672, 9.439, 7.0], [6.006, 6.549, 7.0]]}, "structure_after_dft": {"cell_A": [[12.678, 0.0, 0.0], [-6.339, 10.98, 0.0], [0.0, 0.0, 29.744]], "symbols": ["W", "S", "S", "W", "S", "S", "W", "S", "S", "W", "S", "S", "W", "S", "S", "W", "S", "S", "W", "S", "S", "W", "S", "S", "W", "S", "S", "W", "S", "S", "W", "S", "S", "W", "S", "S", "W", "S", "S", "W", "S", "S", "W", "S", "S", "W", "S", "S", "Au", "Au", "Au", "Au", "Au", "Au", "Au", "Au", "Au", "Au", "Au", "Au", "Au", "Au", "Au", "Au", "Au", "Au", "Au", "Au", "Au", "Au", "Au", "Au", "Au", "Au", "Au", "Au", "Au", "Au", "Au", "Au", "Au", "Au", "Au", "Au", "Au", "Au", "Au", "Au", "Au", "Au", "Au", "Au", "Au", "Au", "Au", "Au", "Au", "Au", "Au", "Au", "Au", "Au", "Au", "Au", "Au", "Au", "Au", "Au", "Au", "Au", "Au", "Au", "Au", "Au", "Au", "Au", "Au", "Au", "Au", "Au", "Au", "Au", "Au", "Au", "Au", "Au", "Au", "Au", "Au", "Au", "Au", "Au", "Au", "Au", "Au", "Au", "Au", "Au", "Au", "Au", "Au", "Au", "Au"], "positions_A": [[3.072, 8.014, 21.076], [3.07, 9.844, 22.642], [3.079, 9.841, 19.513], [1.487, 10.76, 21.076], [1.485, 12.589, 22.641], [1.481, 12.597, 19.511], [-0.099, 13.506, 21.078], [-0.097, 15.336, 22.642], [-0.098, 15.338, 19.513], [-1.685, 16.248, 21.078], [-1.683, 18.078, 22.641], [-1.687, 18.071, 19.511], [6.239, 8.015, 21.076], [6.242, 9.844, 22.642], [6.24, 9.853, 19.513], [4.656, 10.76, 21.079], [4.656, 12.591, 22.642], [4.648, 12.584, 19.512], [3.07, 13.504, 21.076], [3.071, 15.334, 22.641], [3.077, 15.33, 19.508], [1.488, 16.249, 21.076], [1.485, 18.08, 22.64], [1.489, 18.08, 19.514], [9.41, 8.015, 21.078], [9.409, 9.845, 22.641], [9.403, 9.843, 19.508], [7.826, 10.761, 21.077], [7.826, 12.591, 22.641], [7.834, 12.59, 19.511], [6.241, 13.503, 21.076], [6.241, 15.333, 22.641], [6.239, 15.336, 19.514], [4.656, 16.249, 21.078], [4.656, 18.079, 22.643], [4.656, 18.079, 19.514], [12.58, 8.015, 21.078], [12.581, 9.846, 22.641], [12.578, 9.842, 19.514], [10.994, 10.758, 21.076], [10.996, 12.587, 22.642], [10.998, 12.586, 19.513], [9.412, 13.504, 21.078], [9.408, 15.335, 22.642], [9.406, 15.333, 19.513], [7.824, 16.252, 21.076], [7.826, 18.08, 22.641], [7.826, 18.087, 19.509], [-3.656, 9.823, 16.661], [-3.338, 6.927, 16.608], [-1.005, 8.674, 16.609], [1.327, 10.391, 16.597], [-0.661, 5.781, 16.609], [1.661, 7.5, 16.659], [3.993, 9.254, 16.622], [-0.339, 2.903, 16.599], [2.021, 4.613, 16.617], [4.34, 6.379, 16.637], [6.686, 8.09, 16.598], [-0.003, -0.012, 16.62], [2.314, 1.724, 16.634], [4.671, 3.467, 16.605], [6.989, 5.191, 16.615], [5.004, 0.599, 16.618], [7.358, 2.298, 16.634], [9.667, 4.056, 16.661], [10.022, 1.16, 16.623], [1.668, 0.193, 14.244], [-4.337, 8.283, 14.244], [-2.002, 10.016, 14.244], [6.673, 0.77, 14.244], [-1.668, 7.127, 14.244], [0.667, 8.861, 14.244], [3.003, 10.594, 14.244], [-1.334, 4.238, 14.244], [1.001, 5.971, 14.244], [3.336, 7.705, 14.244], [5.672, 9.439, 14.244], [11.677, 1.348, 14.244], [1.334, 3.082, 14.244], [3.67, 4.816, 14.244], [6.006, 6.549, 14.244], [4.004, 1.926, 14.244], [6.339, 3.66, 14.244], [8.675, 5.394, 14.244], [9.008, 2.504, 14.244], [0.667, 1.541, 11.9], [-5.338, 9.631, 11.9], [3.336, 0.385, 11.9], [5.672, 2.119, 11.9], [-2.669, 8.476, 11.9], [-0.334, 10.209, 11.9], [8.341, 0.963, 11.9], [-2.336, 5.586, 11.9], [0.0, 7.32, 11.9], [2.336, 9.053, 11.9], [4.671, 10.787, 11.9], [10.676, 2.697, 11.9], [0.334, 4.43, 11.9], [2.669, 6.164, 11.9], [5.004, 7.898, 11.9], [3.003, 3.275, 11.9], [5.338, 5.008, 11.9], [7.674, 6.742, 11.9], [8.007, 3.852, 11.9], [-0.334, 2.889, 9.554], [0.0, 0.0, 9.554], [2.336, 1.734, 9.554], [4.671, 3.467, 9.554], [-3.67, 9.824, 9.554], [5.004, 0.578, 9.554], [7.34, 2.312, 9.554], [-3.336, 6.934, 9.554], [-1.001, 8.668, 9.554], [1.334, 10.402, 9.554], [10.009, 1.156, 9.554], [9.676, 4.045, 9.554], [-0.667, 5.779, 9.554], [1.668, 7.512, 9.554], [4.004, 9.246, 9.554], [2.002, 4.623, 9.554], [4.337, 6.357, 9.554], [6.673, 8.09, 9.554], [7.006, 5.201, 9.554], [-1.334, 4.238, 7.169], [11.677, 1.348, 7.169], [1.334, 3.082, 7.169], [3.67, 4.816, 7.169], [1.668, 0.193, 7.169], [4.004, 1.926, 7.169], [6.339, 3.66, 7.169], [-4.337, 8.283, 7.169], [-2.002, 10.016, 7.169], [6.673, 0.77, 7.169], [9.008, 2.504, 7.169], [8.675, 5.394, 7.169], [-1.668, 7.127, 7.169], [0.667, 8.861, 7.169], [3.003, 10.594, 7.169], [1.001, 5.971, 7.169], [3.336, 7.705, 7.169], [5.672, 9.439, 7.169], [6.006, 6.549, 7.169]]}}], "run_times": ["starting structure from the learned potential PET-MAD, 2 runs (124 to 143 atoms): 49 to 52 s each on 16 vCPUs (AMD EPYC).", "r²SCAN+rVV10 relaxation in our DFT code, 2 runs (124 to 143 atoms): 495 to 850 s each on 60 vCPUs (AMD EPYC).", "r²SCAN+rVV10 single point in our DFT code, 2 runs (124 to 143 atoms): 358 to 818 s each on 60 vCPUs (AMD EPYC).", "r²SCAN+rVV10 single points on the whole and its two parts in our DFT code, 2 runs (124 to 143 atoms): 417 to 1,147 s each on 60 vCPUs (AMD EPYC)."]}